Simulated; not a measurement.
{"formula": "Rb4AuO4", "space_group": "I4/m", "property": "magnetic ordering temperature, exchange couplings and magnons", "method": {"name": "r²SCAN linear response, with a classical Monte Carlo", "program": "The DFT code and UppASD 6.0.2", "known_error": "Our tests had too few crystals with such spins to give its error."}, "notes": ["These values belong to the calculated collinear order, which may well not be the real one, and another order would have others.", "The spins are turned slightly, with all the electrons free to relax, and the energy is mapped on E = −Σ J e·e over pairs of unit vectors, so a positive J favours parallel spins.", "The response is on a k-mesh of 216 points, with 102 empty bands and a smearing of 0.05 eV.", "The Curie–Weiss temperature is much rougher than an ordering temperature, and can have the wrong sign where couplings compete.", "The values leave out spin–orbit coupling.", "The remaining notes are on the crystal's structure and ground state.", "The ground state's two gaps alone don't show whether spin–orbit coupling has inverted the bands.", "r²SCAN can choose the wrong magnetic order, or give one to a crystal that really has none."], "caution": "Some of these results are doubtful; see the notes after them.", "values": {"curie_temperature_K": null}, "structure": {"cell": {"a": 8.155, "c": 5.706}, "sites": [["Rb", "8h", 0.204, 0.4047, 0], ["Au", "2a", 0, 0, 0], ["O", "8h", 0.0741, 0.7681, 0]], "relaxed_in": "r²SCAN", "starting_structure": "a calculated one from the Alexandria database"}, "ground_state": {"method": "r²SCAN", "program": "dft", "energy_above_hull_meV_per_atom": 54, "magnetic_order": "ferromagnetic", "kind_of_order_is_decided_in_this_method": false}, "notes_on_the_results": {"notes": ["None of the figures below is given as a value, since its spins lie on molecules or small clusters, whose atoms turn together, and the model takes each atom for a spin of its own.", "In this calculation it is an insulator, with a gap of 0.13 eV. That is judged on a k-mesh, between whose points so narrow a gap may close. Its spins are Au 0.39 and O 0.15 μB, with what they induce around them.", "The chief couplings in meV, each with the first atom's number of such neighbours: Au–O +28.4 (4 at 1.99 Å); O–O −0.8 (2 at 2.81 Å), +5.1 (1 at 3.97 Å), +0.20 (2 at 4.06 Å).", "All of one atom's couplings add up to: Au +112, O +32.7 meV. The model fades them out between 7 and 14 Å, and each sum is of the faded ones, though the chief couplings are given whole.", "In the model this order is stable against every small turn, so no spiral, canting or other order lies lower.", "In a classical Monte Carlo (UppASD) it orders at 7.8 K, against 227 K in mean field. Many other orders have almost the same energy, and the order in which the simulated sample began may only be frozen in, so the Monte Carlo's figure is an upper bound. The Curie–Weiss temperature is +216 K for these classical spins.", "Magnons, by UppASD's linear spin-wave theory without anisotropy: their band is 961 meV wide, and the stiffness D of ħω = Dq² is 27 meV Å², the geometric mean of three principal values that run from 17 to 34. That is an exchange stiffness A of 0.06 pJ/m.", "With the same couplings, quantum spins that all had one S would have mean-field and Curie–Weiss temperatures (S + 1)/S times as large as these classical ones. But the model's moments differ in size, and if the real spins do too, no such factor holds.", "The remaining notes are on the crystal's structure and ground state.", "The magnetic order is undecided, since the lowest states are too close to rank with confidence.", "The gap depends on the order: in r²SCAN and on the same k-points, another state, with opposed spins and no net moment, has a gap that is 0.11 eV wider.", "In r²SCAN, a gap as narrow as this crystal's is often half the real one, or less."]}, "run_times": {"this_property": ["r²SCAN single point with exchange couplings (9 atoms, 6×6×6 k-mesh, spin-polarised): 3.0 min on 16 vCPUs (Intel Xeon).", "UppASD, classical Heisenberg Monte Carlo temperature scan with the model's ground state and spin waves (5 spins and 756 couplings per cell, supercells of some thousands of spins): 29 s on 16 vCPUs (AMD EPYC).", "Together these used 55 vCPU-minutes."]}}